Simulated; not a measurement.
{"series": "Wet etching by H₂SO₅, as an oxidant, with 3 further water molecules: Ge–H, with SiH₃ or GeH₃ on the centre", "what_changes": "the number of GeH₃ groups on the centre", "about": "These values are gathered from the members' own records, and the series may have further members that aren't given here. A pair of members is compared in the methods that have both. The methods disagree on it if two put it in opposite orders, each by more than any stated margin, and it's otherwise too close to tell if one is within that margin. Signs are counted likewise. A percentage is null where the mean size is within the margin. Agreement between methods doesn't show that they're right.", "quantities": [{"quantity": "the free-energy barrier at 25 °C, in kJ/mol, as the largest rise from the separate reactants, their complex or an intermediate", "methods_and_checks": ["Each cluster is a free molecule, whose name gives the bond that breaks after a dash, or as atoms 1 and 2 of its SMILES, and one step's rate isn't a film's etch rate. The functionals' values are def2-TZVPD single points by PySCF 2.15.1, in SMD water unless another continuum is named, on B3LYP-D4's structures, which a learned potential proposed, and with B3LYP-D4's vibrations. Any CCSD(T) is Psi4 1.11's DLPNO, with MP2's correction to the basis limit and ωB97M-V's solvation. The separate reactants are the cluster alone, and the etchant with its waters, each at 1 mol/L but for water, which is pure. Every method's barrier is along the path whose top is the lowest found by ωB97M-V, though it may start from a minimum beside that path, and every method's highest free energy is on that same path, which needn't be the lowest by the other methods. These calculations missed their check against measurements. ωB97M-V's barriers are 13 kJ/mol (17%) off on average for molecules in water, and order 49 of 53 clearly different pairs rightly, but its differences are about as far off as the measured ones are large. Against films' etch rates it's 27 kJ/mol (30%) off for Si, Ge and their compounds, and 44 (54%) too low for metals' oxides. It orders only 24 of 35 clear pairs of films rightly, and wrongly makes nitride faster than silica in dilute HF, and Ge slower than Si in H₂O₂.", "In our oxidations by peroxides, ωB97M-V is on average 14 kJ/mol (about 12% of the barrier) above CCSD(T) at 100 highest saddles whose O–O is over 1.7 Å, by up to 49, but on average level with it at 292 shorter ones. So a barrier with a long O–O is probably too high, and its choice between two mechanisms with unlike O–O lengths is unreliable.", "The products' complex is the lowest oxidised form that was found, which may lie further steps beyond the last saddle.", "The etchant's parts start together, and the cost of bringing them together from a dilute bath is left out."], "members": [{"member": "Ge(SiH₃)₃–H", "note": "Oxidation in one step. Its zero leaves out the coming together of HSO₅⁻ and H₃O⁺ from a dilute bath, whose free energy is +20 kJ/mol by ωB97M-V at 1 mol/L, from three waters round each. Its record lists a doubt.", "ωB97M-V": 125.6, "PBE0-D3(BJ)": 92.4, "r²SCAN-D4": 63.0, "LC-ωPBE-D3(BJ)": 138.5, "ωB97M-V in C-PCM": 137.4}, {"member": "Ge(GeH₃)₃–H", "note": "Oxidation in one step. Its zero leaves out the coming together of HSO₅⁻ and H₃O⁺ from a dilute bath, whose free energy is +20 kJ/mol by ωB97M-V at 1 mol/L, from three waters round each. Its record lists a doubt.", "ωB97M-V": 114.9, "PBE0-D3(BJ)": 82.2, "r²SCAN-D4": 55.2, "LC-ωPBE-D3(BJ)": 126.0, "ωB97M-V in C-PCM": 148.4}], "agreement": {"margin": 4.0, "all methods": {"on_each_member's_sign": {"agree": 2, "disagree": 0}, "on_each_pair's_order": {"agree": 0, "disagree": 1}}, "PBE0-D3(BJ) against ωB97M-V": {"on_each_member's_sign": {"agree": 2, "disagree": 0}, "on_each_pair's_order": {"agree": 1, "disagree": 0}, "mean_difference": -32.9, "mean_absolute_difference_as_percent_of_the_mean_size": 27.4, "mean_absolute_difference_in_changes_between_members_as_percent_of_their_mean_size": 4.7}, "r²SCAN-D4 against ωB97M-V": {"on_each_member's_sign": {"agree": 2, "disagree": 0}, "on_each_pair's_order": {"agree": 1, "disagree": 0}, "mean_difference": -61.1, "mean_absolute_difference_as_percent_of_the_mean_size": 50.9, "mean_absolute_difference_in_changes_between_members_as_percent_of_their_mean_size": 27.1}, "LC-ωPBE-D3(BJ) against ωB97M-V": {"on_each_member's_sign": {"agree": 2, "disagree": 0}, "on_each_pair's_order": {"agree": 1, "disagree": 0}, "mean_difference": 12.0, "mean_absolute_difference_as_percent_of_the_mean_size": 10.0, "mean_absolute_difference_in_changes_between_members_as_percent_of_their_mean_size": 16.8}, "ωB97M-V in C-PCM against ωB97M-V": {"on_each_member's_sign": {"agree": 2, "disagree": 0}, "on_each_pair's_order": {"agree": 0, "disagree": 1}, "mean_difference": 22.7, "mean_absolute_difference_as_percent_of_the_mean_size": 18.8, "mean_absolute_difference_in_changes_between_members_as_percent_of_their_mean_size": 202.8}}}, {"quantity": "the path's highest free energy above the separate reactants at 25 °C, in kJ/mol", "methods_and_checks": ["Each cluster is a free molecule, whose name gives the bond that breaks after a dash, or as atoms 1 and 2 of its SMILES, and one step's rate isn't a film's etch rate. The functionals' values are def2-TZVPD single points by PySCF 2.15.1, in SMD water unless another continuum is named, on B3LYP-D4's structures, which a learned potential proposed, and with B3LYP-D4's vibrations. Any CCSD(T) is Psi4 1.11's DLPNO, with MP2's correction to the basis limit and ωB97M-V's solvation. The separate reactants are the cluster alone, and the etchant with its waters, each at 1 mol/L but for water, which is pure. Every method's barrier is along the path whose top is the lowest found by ωB97M-V, though it may start from a minimum beside that path, and every method's highest free energy is on that same path, which needn't be the lowest by the other methods. These calculations missed their check against measurements. ωB97M-V's barriers are 13 kJ/mol (17%) off on average for molecules in water, and order 49 of 53 clearly different pairs rightly, but its differences are about as far off as the measured ones are large. Against films' etch rates it's 27 kJ/mol (30%) off for Si, Ge and their compounds, and 44 (54%) too low for metals' oxides. It orders only 24 of 35 clear pairs of films rightly, and wrongly makes nitride faster than silica in dilute HF, and Ge slower than Si in H₂O₂.", "In our oxidations by peroxides, ωB97M-V is on average 14 kJ/mol (about 12% of the barrier) above CCSD(T) at 100 highest saddles whose O–O is over 1.7 Å, by up to 49, but on average level with it at 292 shorter ones. So a barrier with a long O–O is probably too high, and its choice between two mechanisms with unlike O–O lengths is unreliable.", "The products' complex is the lowest oxidised form that was found, which may lie further steps beyond the last saddle.", "The etchant's parts start together, and the cost of bringing them together from a dilute bath is left out."], "members": [{"member": "Ge(SiH₃)₃–H", "ωB97M-V": 125.6, "PBE0-D3(BJ)": 92.4, "r²SCAN-D4": 63.0, "LC-ωPBE-D3(BJ)": 138.5, "ωB97M-V in C-PCM": 137.4}, {"member": "Ge(GeH₃)₃–H", "ωB97M-V": 114.9, "PBE0-D3(BJ)": 82.2, "r²SCAN-D4": 55.2, "LC-ωPBE-D3(BJ)": 126.0, "ωB97M-V in C-PCM": 148.4}], "agreement": {"margin": 4.0, "all methods": {"on_each_member's_sign": {"agree": 2, "disagree": 0}, "on_each_pair's_order": {"agree": 0, "disagree": 1}}, "PBE0-D3(BJ) against ωB97M-V": {"on_each_member's_sign": {"agree": 2, "disagree": 0}, "on_each_pair's_order": {"agree": 1, "disagree": 0}, "mean_difference": -32.9, "mean_absolute_difference_as_percent_of_the_mean_size": 27.4, "mean_absolute_difference_in_changes_between_members_as_percent_of_their_mean_size": 4.7}, "r²SCAN-D4 against ωB97M-V": {"on_each_member's_sign": {"agree": 2, "disagree": 0}, "on_each_pair's_order": {"agree": 1, "disagree": 0}, "mean_difference": -61.1, "mean_absolute_difference_as_percent_of_the_mean_size": 50.9, "mean_absolute_difference_in_changes_between_members_as_percent_of_their_mean_size": 27.1}, "LC-ωPBE-D3(BJ) against ωB97M-V": {"on_each_member's_sign": {"agree": 2, "disagree": 0}, "on_each_pair's_order": {"agree": 1, "disagree": 0}, "mean_difference": 12.0, "mean_absolute_difference_as_percent_of_the_mean_size": 10.0, "mean_absolute_difference_in_changes_between_members_as_percent_of_their_mean_size": 16.8}, "ωB97M-V in C-PCM against ωB97M-V": {"on_each_member's_sign": {"agree": 2, "disagree": 0}, "on_each_pair's_order": {"agree": 0, "disagree": 1}, "mean_difference": 22.7, "mean_absolute_difference_as_percent_of_the_mean_size": 18.8, "mean_absolute_difference_in_changes_between_members_as_percent_of_their_mean_size": 202.8}}}, {"quantity": "the free energy of the whole reaction with the neutral reagent, between separate molecules with no explicit water at 25 °C, in kJ/mol", "methods_and_checks": ["Each cluster is a free molecule, whose name gives the bond that breaks after a dash, or as atoms 1 and 2 of its SMILES, and one step's rate isn't a film's etch rate. The functionals' values are def2-TZVPD single points by PySCF 2.15.1, in SMD water unless another continuum is named, on B3LYP-D4's structures, which a learned potential proposed, and with B3LYP-D4's vibrations. Any CCSD(T) is Psi4 1.11's DLPNO, with MP2's correction to the basis limit and ωB97M-V's solvation. The separate reactants are the cluster alone, and the etchant with its waters, each at 1 mol/L but for water, which is pure.", "Against eight measured equilibria, ωB97M-V's net reactions are 28 kJ/mol (109%) too favourable for the four in which HF replaces a borate's OH, and 6 (47%) off on average for the rest."], "members": [{"member": "Ge(SiH₃)₃–H", "ωB97M-V": -362.5, "PBE0-D3(BJ)": -357.9, "r²SCAN-D4": -351.6, "LC-ωPBE-D3(BJ)": -365.9, "CCSD(T)": -368.6, "ωB97M-V in C-PCM": -355.6}, {"member": "Ge(GeH₃)₃–H", "ωB97M-V": -370.5, "PBE0-D3(BJ)": -365.7, "r²SCAN-D4": -360.1, "LC-ωPBE-D3(BJ)": -373.9, "CCSD(T)": -377.6, "ωB97M-V in C-PCM": -361.0}], "agreement": {"margin": 4.0, "all methods": {"on_each_member's_sign": {"agree": 2, "disagree": 0}, "on_each_pair's_order": {"agree": 1, "disagree": 0}}, "PBE0-D3(BJ) against ωB97M-V": {"on_each_member's_sign": {"agree": 2, "disagree": 0}, "on_each_pair's_order": {"agree": 1, "disagree": 0}, "mean_difference": 4.7, "mean_absolute_difference_as_percent_of_the_mean_size": 1.3, "mean_absolute_difference_in_changes_between_members_as_percent_of_their_mean_size": 2.5}, "r²SCAN-D4 against ωB97M-V": {"on_each_member's_sign": {"agree": 2, "disagree": 0}, "on_each_pair's_order": {"agree": 1, "disagree": 0}, "mean_difference": 10.6, "mean_absolute_difference_as_percent_of_the_mean_size": 2.9, "mean_absolute_difference_in_changes_between_members_as_percent_of_their_mean_size": 6.2}, "LC-ωPBE-D3(BJ) against ωB97M-V": {"on_each_member's_sign": {"agree": 2, "disagree": 0}, "on_each_pair's_order": {"agree": 1, "disagree": 0}, "mean_difference": -3.4, "mean_absolute_difference_as_percent_of_the_mean_size": 0.9, "mean_absolute_difference_in_changes_between_members_as_percent_of_their_mean_size": 0.0}, "CCSD(T) against ωB97M-V": {"on_each_member's_sign": {"agree": 2, "disagree": 0}, "on_each_pair's_order": {"agree": 1, "disagree": 0}, "mean_difference": -6.6, "mean_absolute_difference_as_percent_of_the_mean_size": 1.8, "mean_absolute_difference_in_changes_between_members_as_percent_of_their_mean_size": 12.5}, "ωB97M-V in C-PCM against ωB97M-V": {"on_each_member's_sign": {"agree": 2, "disagree": 0}, "on_each_pair's_order": {"agree": 1, "disagree": 0}, "mean_difference": 8.2, "mean_absolute_difference_as_percent_of_the_mean_size": 2.2, "mean_absolute_difference_in_changes_between_members_as_percent_of_their_mean_size": 32.5}}}]}